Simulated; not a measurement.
{"formula": "Ti2PdPtAl2", "space_group": "P-6m2", "property": "orbital make-up of the electronic states", "method": {"name": "r²SCAN, with Löwdin's projections of the states", "program": "our DFT code", "known_error": "In our tests on 61 crystals, our DFT code and VASP agreed within 0.05 eV on a centre and 1 point on a share nine times in ten, but another choice of orbitals often changes a share by 10 to 60% of itself, and typically moves a centre by 0.1 eV, or by 0.3 for an early metal's d and 0.7 for a metal's p."}, "notes": ["Our DFT code projects the states on free atoms' orbitals, made orthogonal by Löwdin's method, and our own script averages over energy, so counts and shares are approximate.", "A shell's centre is the mean energy of the middle 80% of its filled states, over all its element's atoms, and its marks are the means around their 10% and 90% points. Its count includes its share of the bonds, so a formally empty shell has one too.", "Energies are from the Fermi level, and states are counted down to −12 eV, or −17 for Ti 3d and Al 3p. A shell may have gaps between its marks, so its centre is a mean and needn't be a level. Weight in a distant band can pull a mark far out, and the centre too.", "Densities of states are of both spins, and are converged to about 5%, except beside narrow peaks and in dips. Those at the Fermi level are averaged over about 0.1 eV, so beside a steep edge they take in its tail.", "The rest of the states lies in shells that aren't named, such as most elements' outer s, or in no orbital, as between the atoms. Most metals' empty p shells aren't projected on, so their neighbours' counts and shares take in part of that weight.", "These states are calculated without spin–orbit coupling, which would split Pt 5d.", "The remaining notes are on the crystal's structure and ground state.", "r²SCAN can give a metal moments that are too large, or that the real one lacks, and can choose the wrong order."], "structure": {"cell": {"a": 4.41, "c": 5.462}, "sites": [["Ti", "2g", 0, 0, 0.2553], ["Pd", "1c", "1/3", "2/3", 0], ["Pt", "1f", "2/3", "1/3", 0.5], ["Al", "1d", "1/3", "2/3", 0.5], ["Al", "1e", "2/3", "1/3", 0]], "relaxed_in": "r²SCAN", "starting_structure": "a calculated one from the Open Quantum Materials Database"}, "values": {"filled_shells": {"Ti 3d": {"electrons_per_atom": 2.8, "centre_eV": -1.91, "lower_mark_eV": -5.3, "upper_mark_eV": -0.3}, "Pd 4d": {"electrons_per_atom": 9.3, "centre_eV": -3.99, "lower_mark_eV": -5.3, "upper_mark_eV": -2.5}, "Pt 5d": {"electrons_per_atom": 8.9, "centre_eV": -4.37, "lower_mark_eV": -5.7, "upper_mark_eV": -2.5}, "Al 3p": {"electrons_per_atom": 2.5, "centre_eV": -3.34, "lower_mark_eV": -6.6, "upper_mark_eV": -0.6}}, "states_at_the_fermi_level_per_eV_per_atom": 0.46, "mean_states_per_eV_per_atom_in_ranges_from_the_fermi_level": {"−1.5 to 0 eV": 0.62, "−0.3 to 0 eV": 0.59, "0 to 0.3 eV": 0.64, "0 to 1.5 eV": 0.91}, "shares_at_the_fermi_level_percent": {"Ti 3d": 61, "Al 3p": 18, "Pt 5d": 7, "Pd 4d": 6, "the rest": 8}, "states_at_the_fermi_level_per_eV_per_atom_of_its_element": {"Ti 3d": 0.85, "Pd 4d": 0.18, "Pt 5d": 0.18, "Al 3p": 0.25}}, "ground_state": {"method": "r²SCAN", "program": "our DFT code", "energy_above_hull_meV_per_atom": 5, "magnetic_order": "antiferromagnetic"}, "notes_on_the_results": {"notes": ["Within 1.5 eV of the Fermi level the density of states, per eV and atom and averaged over about 0.1 eV, is highest (1.22) at +0.85 eV. Within 1.5 eV of the Fermi level it is lowest (0.45) at −0.50 eV."]}, "run_times": {"this_property": ["Our DFT code, r²SCAN single point with density of states (12 atoms, 324 k-points, 1,734-point k-mesh for the density of states, spin-polarised): 31 s on 16 vCPUs (AMD EPYC)."]}}